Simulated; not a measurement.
{"material": "amorphous Ba₀.₇Zr₀.₃O₁.₃ on Si", "family": "amorphous insulators on silicon, germanium and other cubic channels", "design": {"channel": "Si", "host": "Ba", "guest": "Zr", "share": 0.3, "nitrogen": 0}, "what": "one periodic stack of amorphous Ba₀.₇Zr₀.₃O₁.₃ and Si(001), with two interfaces", "formula": "Ba31Zr13O73Si88", "method": "A stack is periodic, with two abrupt interfaces on Si(001), and has no native oxide, interlayer, hydrogen or fixed charge. The insulator has just enough extra anions to take the electrons of the faces' cut bonds. The insulator was melted and quenched between the faces by the learned potential PET-MAD, with every mass set to 25 u, under restraints that keep the channel whole, its back bonds free of anions, the anions apart and the film unpolarised. Then r²SCAN relaxed it for up to about eight steps at one k-point, with the channel's inner planes held, and lined up the two sides by the potentials at their atoms. The insulator's edges are medians over 6 cells of the glass alone, which PET-MAD quenched and r²SCAN relaxed. They are from PBE0 with 1/ε∞ of exact exchange, in one snapshot of PET-MAD's zero-point and 300 K vibrations. The channel's edges are HSE06's at r²SCAN's lattice, with the valence edge raised as spin–orbit coupling raises r²SCAN's. The code is our DFT code, but for the channel's lattice and spin–orbit shift and the glass's ε∞, which are VASP's.", "check_against_measurements": {"summary": "This method failed its check, against internal photoemission from one group on 12 channels and photoemission from seven groups on silicon. Between channels, a change in the insulator's conduction edge over the channel's valence edge was 0.68 eV off (root mean square), where 0.5 was allowed and predicting no change gives 0.70. A change of insulator was 0.69 eV off for electrons, against 0.64, and 0.87 for holes, against 0.92. Without silica, both were about twice as far off as predicting no change. Against internal photoemission, the conduction edges of insulators other than silica lay 0.5 eV too low on silicon, on average, and 0.5 eV too high on germanium. Barriers for holes were 0.7 eV too high on average, and Al₂O₃'s and HfO₂'s on silicon 0.9 to 2.3 eV too high. Nine of the alloy channels weren't compared, SiGe among them. The channel's gap, which the barrier for electrons subtracts, is unchecked, as are the density, the permittivity and the bonds.", "properties": {}}, "caveats": ["The potential feels no long-range field, and it sets where the ions near the interface end up, and so the interface's dipole. Melting eight pairs again in r²SCAN moved their mean barriers by up to 0.7 eV, and the standard errors leave that out.", "A stack has a gap if r²SCAN gives it over 0.3 eV at its one k-point. The others are averaged in, and the mean is unsound if they are the majority.", "By our own rule, a cell is partly crystallised if its cations' strongest Bragg peak is over half a perfect crystal's. Glassy ones have 0.15 to 0.4 of it, and some lie between.", "The hybrid's gaps of these glasses can miss those of real films by about 2 eV either way. Silica's is 9.9 eV against a measured 8.9 (Afanas'ev and Stesmans, 2000)."], "this_stack": {"electron_barrier_ev": 1.193, "hole_barrier_ev": 2.575, "r2scan_gap_at_one_k_point_ev": 1.148}, "mean_of_all_stacks": {"electron_barrier_ev": 1.215, "hole_barrier_ev": 2.553, "percent_with_a_gap": 90.0}, "partly_crystallised": false, "strongest_bragg_peak_of_the_cations": 0.235, "mean_atom_of_the_channel_faces": {"bonds_to_insulator_anions": 2.0, "bonds_to_insulator_cations": 0.0, "bonds_along_the_face": 0.0, "share_with_under_four_bonds": 0.0}, "largest_force_left_ev_angstrom": 0.21, "quench_ps": 13.8, "structure_from_learned_potential": {"lattice_angstrom": [[10.88, 0.0, 0.0], [0.0, 10.88, 0.0], [0.0, 0.0, 34.544]], "sites_fractional": [["Si", 0.9769, 0.9752, 0.3961], ["Si", 0.2625, 0.2769, 0.3938], ["Si", 0.0168, 0.5191, 0.3963], ["Si", 0.2319, 0.7257, 0.3915], ["Si", 0.5301, 0.0169, 0.3935], ["Si", 0.7336, 0.2318, 0.3949], ["Si", 0.4783, 0.478, 0.3952], ["Si", 0.7722, 0.7639, 0.3944], ["Si", 0.121, 0.3787, 0.3547], ["Si", 0.3741, 0.124, 0.3568], ["Si", 0.1229, 0.8739, 0.3549], ["Si", 0.3771, 0.6207, 0.3542], ["Si", 0.6263, 0.3759, 0.3562], ["Si", 0.8761, 0.1225, 0.3562], ["Si", 0.6311, 0.8727, 0.3544], ["Si", 0.877, 0.6231, 0.3549], ["Si", 0.9991, 0.2488, 0.316], ["Si", 0.2499, 0.0002, 0.3161], ["Si", 0.9994, 0.7492, 0.3148], ["Si", 0.249, 0.4995, 0.3145], ["Si", 0.4999, 0.2501, 0.3161], ["Si", 0.7517, 0.001, 0.3148], ["Si", 0.501, 0.7501, 0.3157], ["Si", 0.7498, 0.4999, 0.3159], ["Si", 0.125, 0.125, 0.2756], ["Si", 0.375, 0.375, 0.2756], ["Si", 0.125, 0.625, 0.2756], ["Si", 0.375, 0.875, 0.2756], ["Si", 0.625, 0.125, 0.2756], ["Si", 0.875, 0.375, 0.2756], ["Si", 0.625, 0.625, 0.2756], ["Si", 0.875, 0.875, 0.2756], ["Si", 0.0, 0.0, 0.2362], ["Si", 0.25, 0.25, 0.2362], ["Si", 0.0, 0.5, 0.2362], ["Si", 0.25, 0.75, 0.2362], ["Si", 0.5, 0.0, 0.2362], ["Si", 0.75, 0.25, 0.2362], ["Si", 0.5, 0.5, 0.2362], ["Si", 0.75, 0.75, 0.2362], ["Si", 0.125, 0.375, 0.1968], ["Si", 0.375, 0.125, 0.1968], ["Si", 0.125, 0.875, 0.1968], ["Si", 0.375, 0.625, 0.1968], ["Si", 0.625, 0.375, 0.1968], ["Si", 0.875, 0.125, 0.1968], ["Si", 0.625, 0.875, 0.1968], ["Si", 0.875, 0.625, 0.1968], ["Si", 0.0, 0.25, 0.1575], ["Si", 0.25, 0.0, 0.1575], ["Si", 0.0, 0.75, 0.1575], ["Si", 0.25, 0.5, 0.1575], ["Si", 0.5, 0.25, 0.1575], ["Si", 0.75, 0.0, 0.1575], ["Si", 0.5, 0.75, 0.1575], ["Si", 0.75, 0.5, 0.1575], ["Si", 0.125, 0.125, 0.1181], ["Si", 0.375, 0.375, 0.1181], ["Si", 0.125, 0.625, 0.1181], ["Si", 0.375, 0.875, 0.1181], ["Si", 0.625, 0.125, 0.1181], ["Si", 0.875, 0.375, 0.1181], ["Si", 0.625, 0.625, 0.1181], ["Si", 0.875, 0.875, 0.1181], ["Si", 0.9992, 0.0031, 0.0773], ["Si", 0.2463, 0.2526, 0.0768], ["Si", 0.0016, 0.4985, 0.0796], ["Si", 0.2495, 0.7505, 0.0775], ["Si", 0.4954, 0.0039, 0.0797], ["Si", 0.7489, 0.2533, 0.0783], ["Si", 0.4976, 0.502, 0.0769], ["Si", 0.7498, 0.7495, 0.0797], ["Si", 0.1198, 0.379, 0.0364], ["Si", 0.3701, 0.1237, 0.0378], ["Si", 0.1209, 0.8746, 0.0377], ["Si", 0.3751, 0.6276, 0.0356], ["Si", 0.6253, 0.3791, 0.0375], ["Si", 0.8763, 0.1328, 0.038], ["Si", 0.6251, 0.8787, 0.043], ["Si", 0.8765, 0.6247, 0.0419], ["Si", 0.9725, 0.2769, 0.9949], ["Si", 0.2665, 0.9737, 0.9985], ["Si", 0.004, 0.7352, 0.9998], ["Si", 0.22, 0.5288, 0.9969], ["Si", 0.52, 0.2278, 0.0005], ["Si", 0.732, 0.0161, 0.0038], ["Si", 0.4937, 0.7785, 0.0004], ["Si", 0.77, 0.4957, 0.9997], ["O", 0.5624, 0.4205, 0.7994], ["Ba", 0.361, 0.6711, 0.566], ["Ba", 0.711, 0.2053, 0.7177], ["Zr", 0.9431, 0.0018, 0.7708], ["Ba", 0.2651, 0.016, 0.4473], ["O", 0.3775, 0.1353, 0.5091], ["O", 0.1659, 0.6018, 0.5251], ["O", 0.0192, 0.2294, 0.9538], ["Zr", 0.7592, 0.545, 0.7318], ["O", 0.2282, 0.0839, 0.8701], ["O", 0.209, 0.2443, 0.4362], ["Ba", 0.4598, 0.4615, 0.6575], ["O", 0.6022, 0.4514, 0.717], ["O", 0.3881, 0.9168, 0.7446], ["Zr", 0.7455, 0.7851, 0.9341], ["Ba", 0.6314, 0.1243, 0.4895], ["Ba", 0.7001, 0.0652, 0.6046], ["O", 0.4295, 0.7042, 0.6415], ["O", 0.5846, 0.3469, 0.513], ["Zr", 0.4477, 0.3793, 0.7509], ["O", 0.9089, 0.6946, 0.5327], ["O", 0.56, 0.7569, 0.9581], ["O", 0.6264, 0.1211, 0.992], ["O", 0.3453, 0.3961, 0.87], ["O", 0.5818, 0.9239, 0.6595], ["Ba", 0.7337, 0.491, 0.4682], ["O", 0.0471, 0.5021, 0.6014], ["O", 0.7766, 0.959, 0.9632], ["O", 0.4815, 0.2737, 0.958], ["O", 0.6358, 0.3041, 0.6073], ["O", 0.124, 0.6254, 0.405], ["Zr", 0.5938, 0.4165, 0.5659], ["O", 0.9269, 0.0076, 0.6252], ["Ba", 0.9686, 0.9402, 0.5572], ["O", 0.8373, 0.3888, 0.7538], ["O", 0.3685, 0.2617, 0.7936], ["O", 0.3741, 0.3725, 0.4049], ["O", 0.1304, 0.9574, 0.6826], ["Zr", 0.2457, 0.601, 0.8605], ["O", 0.3188, 0.4809, 0.7269], ["Ba", 0.2655, 0.1126, 0.7274], ["O", 0.8005, 0.4855, 0.5544], ["Zr", 0.7399, 0.6678, 0.5587], ["Ba", 0.3803, 0.8691, 0.9104], ["Ba", 0.0666, 0.743, 0.4739], ["O", 0.0693, 0.3515, 0.5309], ["O", 0.4163, 0.6618, 0.8796], ["O", 0.5957, 0.6464, 0.5252], ["Zr", 0.4923, 0.3224, 0.8439], ["O", 0.8823, 0.0159, 0.7138], ["O", 0.9321, 0.7683, 0.9598], ["Zr", 0.6102, 0.7528, 0.6417], ["Ba", 0.1916, 0.3026, 0.5982], ["O", 0.6249, 0.3901, 0.8786], ["O", 0.7882, 0.0554, 0.5363], ["Ba", 0.4983, 0.5097, 0.9336], ["O", 0.4961, 0.967, 0.4362], ["O", 0.4107, 0.4357, 0.5751], ["O", 0.6916, 0.693, 0.6895], ["O", 0.5719, 0.1485, 0.8481], ["Ba", 0.7923, 0.307, 0.8203], ["Zr", 0.0, 0.0931, 0.6691], ["Ba", 0.5051, 0.7454, 0.4608], ["Ba", 0.2495, 0.7352, 0.7412], ["O", 0.1938, 0.9125, 0.5146], ["O", 0.8788, 0.8648, 0.4073], ["O", 0.7659, 0.0828, 0.7844], ["O", 0.2321, 0.6599, 0.8077], ["O", 0.2164, 0.0743, 0.5895], ["O", 0.2628, 0.4771, 0.9557], ["Zr", 0.7276, 0.997, 0.8405], ["Ba", 0.1584, 0.2721, 0.8317], ["O", 0.775, 0.272, 0.4379], ["O", 0.7393, 0.8036, 0.5991], ["O", 0.7181, 0.7069, 0.4334], ["O", 0.3795, 0.8732, 0.9889], ["O", 0.1553, 0.738, 0.8867], ["Zr", 0.3099, 0.0113, 0.546], ["Ba", 0.9931, 0.247, 0.468], ["O", 0.0624, 0.1394, 0.7729], ["O", 0.2804, 0.7771, 0.4326], ["O", 0.732, 0.5742, 0.9619], ["O", 0.427, 0.9034, 0.5727], ["Ba", 0.9805, 0.5512, 0.9212], ["O", 0.635, 0.5787, 0.6046], ["Ba", 0.9743, 0.7001, 0.8165], ["O", 0.9139, 0.5613, 0.6983], ["Ba", 0.3961, 0.0127, 0.815], ["O", 0.8086, 0.687, 0.8908], ["O", 0.4611, 0.2436, 0.7137], ["O", 0.8815, 0.2442, 0.6713], ["Ba", 0.6207, 0.8745, 0.7403], ["O", 0.5943, 0.8888, 0.8149], ["Ba", 0.622, 0.6606, 0.8392], ["Ba", 0.9399, 0.797, 0.6843], ["O", 0.1103, 0.6316, 0.9871], ["O", 0.5137, 0.5224, 0.4381], ["O", 0.757, 0.6601, 0.7751], ["Ba", 0.3429, 0.9358, 0.6455], ["O", 0.222, 0.0104, 0.9559], ["O", 0.0226, 0.8382, 0.7575], ["O", 0.8659, 0.3848, 0.9837], ["O", 0.139, 0.2235, 0.6693], ["Ba", 0.7114, 0.2002, 0.9219], ["Ba", 0.0494, 0.3823, 0.7184], ["Ba", 0.8372, 0.4377, 0.6328], ["O", 0.028, 0.0217, 0.4371], ["Ba", 0.3493, 0.3691, 0.4925], ["O", 0.6278, 0.1271, 0.404], ["Ba", 0.0394, 0.9705, 0.8981], ["Ba", 0.2531, 0.2409, 0.9331], ["O", 0.0891, 0.4874, 0.859], ["Zr", 0.0169, 0.5192, 0.5467], ["O", 0.6793, 0.901, 0.8932], ["O", 0.8944, 0.9174, 0.8253], ["O", 0.9683, 0.4789, 0.4385], ["O", 0.8378, 0.128, 0.8677]]}, "structure_after_r2scan": {"lattice_angstrom": [[10.88, 0.0, 0.0], [0.0, 10.88, 0.0], [0.0, 0.0, 34.544]], "sites_fractional": [["Si", 0.9773, 0.9751, 0.395], ["Si", 0.2672, 0.2762, 0.3932], ["Si", 0.0188, 0.519, 0.3954], ["Si", 0.2352, 0.7242, 0.3914], ["Si", 0.5311, 0.0155, 0.3926], ["Si", 0.7349, 0.2294, 0.3938], ["Si", 0.4804, 0.4793, 0.3949], ["Si", 0.7726, 0.7648, 0.3942], ["Si", 0.123, 0.377, 0.3547], ["Si", 0.3758, 0.1234, 0.3563], ["Si", 0.125, 0.8731, 0.3551], ["Si", 0.3789, 0.6205, 0.3538], ["Si", 0.6283, 0.3763, 0.3562], ["Si", 0.8766, 0.1213, 0.3552], ["Si", 0.632, 0.8724, 0.3539], ["Si", 0.8772, 0.623, 0.355], ["Si", 0.9998, 0.2488, 0.3157], ["Si", 0.2501, 0.0, 0.3159], ["Si", 0.9999, 0.7492, 0.3149], ["Si", 0.2494, 0.4994, 0.3144], ["Si", 0.5008, 0.2508, 0.316], ["Si", 0.7516, 0.0006, 0.3142], ["Si", 0.5015, 0.7504, 0.3152], ["Si", 0.7506, 0.5003, 0.3156], ["Si", 0.125, 0.125, 0.2756], ["Si", 0.375, 0.375, 0.2756], ["Si", 0.125, 0.625, 0.2756], ["Si", 0.375, 0.875, 0.2756], ["Si", 0.625, 0.125, 0.2756], ["Si", 0.875, 0.375, 0.2756], ["Si", 0.625, 0.625, 0.2756], ["Si", 0.875, 0.875, 0.2756], ["Si", 0.0, 0.0, 0.2362], ["Si", 0.25, 0.25, 0.2362], ["Si", 0.0, 0.5, 0.2362], ["Si", 0.25, 0.75, 0.2362], ["Si", 0.5, 0.0, 0.2362], ["Si", 0.75, 0.25, 0.2362], ["Si", 0.5, 0.5, 0.2362], ["Si", 0.75, 0.75, 0.2362], ["Si", 0.125, 0.375, 0.1968], ["Si", 0.375, 0.125, 0.1968], ["Si", 0.125, 0.875, 0.1968], ["Si", 0.375, 0.625, 0.1968], ["Si", 0.625, 0.375, 0.1968], ["Si", 0.875, 0.125, 0.1968], ["Si", 0.625, 0.875, 0.1968], ["Si", 0.875, 0.625, 0.1968], ["Si", 0.0, 0.25, 0.1575], ["Si", 0.25, 0.0, 0.1575], ["Si", 0.0, 0.75, 0.1575], ["Si", 0.25, 0.5, 0.1575], ["Si", 0.5, 0.25, 0.1575], ["Si", 0.75, 0.0, 0.1575], ["Si", 0.5, 0.75, 0.1575], ["Si", 0.75, 0.5, 0.1575], ["Si", 0.125, 0.125, 0.1181], ["Si", 0.375, 0.375, 0.1181], ["Si", 0.125, 0.625, 0.1181], ["Si", 0.375, 0.875, 0.1181], ["Si", 0.625, 0.125, 0.1181], ["Si", 0.875, 0.375, 0.1181], ["Si", 0.625, 0.625, 0.1181], ["Si", 0.875, 0.875, 0.1181], ["Si", 0.0005, 0.0018, 0.0779], ["Si", 0.247, 0.2521, 0.077], ["Si", 0.0031, 0.4977, 0.0796], ["Si", 0.2516, 0.7483, 0.0774], ["Si", 0.4965, 0.0022, 0.0796], ["Si", 0.7497, 0.2527, 0.079], ["Si", 0.4979, 0.5026, 0.0768], ["Si", 0.7502, 0.7488, 0.0796], ["Si", 0.1222, 0.3786, 0.0362], ["Si", 0.3712, 0.1234, 0.0383], ["Si", 0.1217, 0.8724, 0.0386], ["Si", 0.3795, 0.6297, 0.0342], ["Si", 0.6264, 0.378, 0.0385], ["Si", 0.8786, 0.1331, 0.0394], ["Si", 0.6255, 0.8771, 0.0424], ["Si", 0.8783, 0.6243, 0.0422], ["Si", 0.9731, 0.2754, 0.9959], ["Si", 0.2661, 0.9737, 0.0], ["Si", 0.008, 0.7318, 0.9998], ["Si", 0.2246, 0.5269, 0.9967], ["Si", 0.5225, 0.2271, 0.0017], ["Si", 0.7351, 0.0173, 0.0056], ["Si", 0.4956, 0.784, 0.9973], ["Si", 0.7717, 0.4927, 0.0013], ["O", 0.5703, 0.4191, 0.8004], ["Ba", 0.3751, 0.6496, 0.5667], ["Ba", 0.7383, 0.203, 0.7228], ["Zr", 0.9651, 0.9887, 0.7682], ["Ba", 0.2642, 0.0112, 0.4446], ["O", 0.3854, 0.1253, 0.5068], ["O", 0.1783, 0.5896, 0.5252], ["O", 0.0178, 0.2238, 0.9545], ["Zr", 0.7789, 0.5356, 0.735], ["O", 0.2411, 0.0541, 0.8734], ["O", 0.215, 0.2424, 0.4358], ["Ba", 0.4823, 0.4421, 0.6575], ["O", 0.627, 0.4373, 0.7185], ["O", 0.4056, 0.892, 0.751], ["Zr", 0.7542, 0.7801, 0.9342], ["Ba", 0.639, 0.1147, 0.488], ["Ba", 0.7091, 0.0521, 0.6048], ["O", 0.4465, 0.6876, 0.6409], ["O", 0.599, 0.3366, 0.5134], ["Zr", 0.4682, 0.3658, 0.7507], ["O", 0.9232, 0.6842, 0.5347], ["O", 0.5635, 0.7631, 0.955], ["O", 0.628, 0.1198, 0.9928], ["O", 0.3454, 0.3723, 0.8683], ["O", 0.5894, 0.9085, 0.6589], ["Ba", 0.7363, 0.4885, 0.4665], ["O", 0.0639, 0.4906, 0.6024], ["O", 0.7853, 0.9609, 0.9655], ["O", 0.4835, 0.2716, 0.9587], ["O", 0.6562, 0.2925, 0.6081], ["O", 0.126, 0.6248, 0.4042], ["Zr", 0.6138, 0.405, 0.5662], ["O", 0.9441, 0.0382, 0.6214], ["Ba", 0.9758, 0.9368, 0.5566], ["O", 0.8566, 0.3869, 0.7612], ["O", 0.3872, 0.2452, 0.7927], ["O", 0.378, 0.3721, 0.4046], ["O", 0.1456, 0.9392, 0.679], ["Zr", 0.2422, 0.5528, 0.8588], ["O", 0.3436, 0.4687, 0.7259], ["Ba", 0.2954, 0.0917, 0.7261], ["O", 0.8184, 0.4732, 0.5559], ["Zr", 0.756, 0.6547, 0.5607], ["Ba", 0.3063, 0.8362, 0.9097], ["Ba", 0.0739, 0.7307, 0.475], ["O", 0.0802, 0.3406, 0.5314], ["O", 0.4032, 0.6408, 0.8755], ["O", 0.6115, 0.628, 0.5272], ["Zr", 0.5015, 0.3113, 0.8423], ["O", 0.902, 0.9992, 0.7112], ["O", 0.937, 0.7656, 0.959], ["Zr", 0.6266, 0.7373, 0.6435], ["Ba", 0.2062, 0.2882, 0.5983], ["O", 0.6257, 0.382, 0.8797], ["O", 0.7877, 0.0387, 0.5363], ["Ba", 0.5055, 0.5072, 0.9333], ["O", 0.4971, 0.9618, 0.4349], ["O", 0.4307, 0.42, 0.5768], ["O", 0.7092, 0.6835, 0.6919], ["O", 0.5832, 0.1408, 0.8485], ["Ba", 0.827, 0.3528, 0.8333], ["Zr", 0.0226, 0.0868, 0.6695], ["Ba", 0.5091, 0.745, 0.4637], ["Ba", 0.2645, 0.7116, 0.7432], ["O", 0.1885, 0.9128, 0.512], ["O", 0.8793, 0.8655, 0.4071], ["O", 0.7846, 0.0596, 0.7804], ["O", 0.2154, 0.61, 0.8061], ["O", 0.2363, 0.0609, 0.5881], ["O", 0.2664, 0.4733, 0.9553], ["Zr", 0.7563, 0.0019, 0.8374], ["Ba", 0.1658, 0.2296, 0.8316], ["O", 0.7794, 0.2694, 0.4367], ["O", 0.7583, 0.79, 0.6018], ["O", 0.7177, 0.7087, 0.4335], ["O", 0.3781, 0.8758, 0.9865], ["O", 0.1426, 0.6828, 0.8858], ["Zr", 0.317, 0.9983, 0.5423], ["Ba", 0.9989, 0.248, 0.4665], ["O", 0.0879, 0.1234, 0.7669], ["O", 0.2852, 0.7713, 0.433], ["O", 0.7293, 0.5734, 0.9646], ["O", 0.431, 0.8808, 0.5661], ["Ba", 0.9841, 0.5364, 0.9223], ["O", 0.6552, 0.5649, 0.6066], ["Ba", 0.9836, 0.7001, 0.8204], ["O", 0.9319, 0.5478, 0.7013], ["Ba", 0.4172, 0.9949, 0.8197], ["O", 0.7961, 0.6662, 0.892], ["O", 0.4864, 0.2293, 0.7138], ["O", 0.9182, 0.2456, 0.6799], ["Ba", 0.6396, 0.865, 0.7421], ["O", 0.6215, 0.8838, 0.8187], ["Ba", 0.6182, 0.6529, 0.8387], ["Ba", 0.9591, 0.7813, 0.6846], ["O", 0.1158, 0.6315, 0.9858], ["O", 0.515, 0.5236, 0.4383], ["O", 0.768, 0.6531, 0.778], ["Ba", 0.3534, 0.9175, 0.641], ["O", 0.2056, 0.0108, 0.9592], ["O", 0.0383, 0.8226, 0.7572], ["O", 0.8691, 0.3845, 0.9847], ["O", 0.169, 0.2073, 0.6699], ["Ba", 0.6845, 0.1711, 0.9187], ["Ba", 0.0716, 0.3683, 0.723], ["Ba", 0.8571, 0.4223, 0.6353], ["O", 0.028, 0.0275, 0.4355], ["Ba", 0.3605, 0.3598, 0.4925], ["O", 0.6275, 0.1268, 0.4037], ["Ba", 0.9956, 0.0079, 0.9131], ["Ba", 0.2585, 0.2347, 0.9336], ["O", 0.0781, 0.4376, 0.8606], ["Zr", 0.0287, 0.5076, 0.5479], ["O", 0.7467, 0.9131, 0.8932], ["O", 0.9259, 0.9261, 0.8254], ["O", 0.971, 0.4801, 0.438], ["O", 0.8511, 0.147, 0.8661]]}, "definitions": "The barrier for holes is the channel's valence edge less the insulator's, and that for electrons is the insulator's conduction edge less the channel's. By our own rule, the glass's valence edge passes over one filled level for every 20 anions, which in oxides usually puts it 0.2 to 0.7 eV under the highest, and with nitrogen can put it further. Its conduction edge passes over up to as many empty levels that are spread over fewer than ten atoms.", "run_times": ["r²SCAN and HSE06 on the channel's crystal in our DFT code (8 atoms): 26 s on 16 vCPUs (Intel Xeon).", "melt, quench and vibrations of the glass with PET-MAD, 6 runs (92 atoms): 1,248 to 2,220 s each on 4 vCPUs (AMD EPYC, Intel Xeon).", "r²SCAN relaxation of the glass in our DFT code, 6 runs (92 atoms): 288 to 543 s each on 16 vCPUs (AMD EPYC, Intel Xeon).", "levels of the glass in our DFT code, once with HSE06 and twice with dielectric-dependent PBE0, 6 runs (92 atoms): 293 to 688 s each on 16 vCPUs (AMD EPYC, Intel Xeon).", "melt and quench of the insulator on the channel with PET-MAD, 10 runs (205 atoms): 508 to 1,392 s each on 16 vCPUs (AMD EPYC, Intel Xeon).", "r²SCAN relaxation of the stack in our DFT code, 10 runs (205 atoms): 138 to 370 s each on 16 vCPUs (AMD EPYC, Intel Xeon)."]}